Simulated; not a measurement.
{"formula": "PdPtSbO6", "space_group": "C2/c", "property": "magnetic ordering temperature, exchange couplings and magnons", "method": {"name": "r²SCAN fit to collinear orders' energies, with a classical Monte Carlo", "program": "The DFT code and UppASD 6.0.2", "known_error": "On insulators in our tests, it came within a quarter of the measured ordering temperature for 8 of 17, and was mostly too high."}, "notes": ["The couplings are from the energies of collinear orders, with the relaxed crystal held. 19 runs were made, in cells of up to 72 atoms. The k-meshes have 45 to 90 points.", "The Curie–Weiss temperature is much rougher than an ordering temperature, and can have the wrong sign where couplings compete.", "With the same couplings, quantum spins S would have mean-field and Curie–Weiss temperatures (S + 1)/S times as large as these classical ones.", "The values leave out spin–orbit coupling.", "The remaining notes are on the crystal's structure and ground state.", "r²SCAN can choose the wrong magnetic order, or give one to a crystal that really has none."], "caution": "Some of these results are doubtful; see the notes after them.", "values": {"neel_temperature_K": null}, "structure": {"cell": {"a": 5.27, "b": 8.842, "c": 8.816, "beta": 92.99}, "sites": [["Pd", "4a", 0, 0, 0], ["Pt", "4e", 0, 0.329, 0.25], ["Sb", "4e", 0, 0.6632, 0.25], ["O", "8f", 0.1411, 0.4968, 0.1304], ["O", "8f", 0.1678, 0.1778, 0.6292], ["O", "8f", 0.1697, 0.1716, 0.1255]], "relaxed_in": "r²SCAN", "starting_structure": "a calculated one from the Alexandria database"}, "ground_state": {"method": "r²SCAN", "program": "dft", "energy_above_hull_meV_per_atom": 62, "magnetic_order": "antiferromagnetic"}, "notes_on_the_results": {"notes": ["The fit is too poor for any of the figures below to be given as a value. Such a misfit comes from couplings of more than two spins, from orbitals that are filled differently in different orders, or from longer couplings than could be fitted.", "They are fitted to E = −Σ J e·e over pairs of unit vectors, so a positive J favours parallel spins. There are 7 couplings, out to 6.9 Å, which take in those of longer bonds. Of the couplings, 3 are too small to tell from none, and taken as none. The fit misses the energies by 1.0 meV per spin, where those energies span 15 meV per spin. The spins are Pd 1.0 μB, by the orders' net moments. In this method it is a metal, whose couplings can reach much further than these cells show, so the fit is rougher than an insulator's.", "The chief couplings in meV, each with the first atom's number of such neighbours and how their spins lie: Pd–Pd −3.92 (2 at 5.15 Å, opposed), −0.94 (2 at 5.27 Å, parallel), −2.41 (2 at 6.69 Å, opposed), +1.47 (4 at 6.87 Å, parallel).", "All of one atom's couplings add up to: Pd +16.7 meV. In such a sum each counts as positive where it favours this order. In the model, parallel spins lie 13 meV per spin above this order, with the structure held.", "In the model this order is stable against every small turn, so no spiral, canting or other order lies lower.", "In a classical Monte Carlo (UppASD) it orders at 48 K, against 65 K in mean field. Moments this small change their size as they turn, which the model leaves out, so the temperatures may be wrong by a factor of two or more. The Curie–Weiss temperature is −33 K.", "Magnons, by UppASD's linear spin-wave theory without anisotropy: their band is 48 meV wide, and long waves travel at 18 km/s in the fastest direction and 13 in the slowest. The higher magnons would be broadened by the electrons' spin flips. The model holds these small moments at a fixed size, so its magnons may be far off.", "The remaining notes are on the crystal's structure and ground state.", "The crystal's relaxation began in space group P-31c with 18 atoms in the primitive cell, and didn't keep that symmetry.", "The ground state's band edges weren't searched for again with spin–orbit coupling, so its gap with that may be too wide.", "Without a U, the gap in r²SCAN of a compound with moments on an open d shell can be several times too narrow."]}, "run_times": {"this_property": ["r²SCAN single point, 19 runs (spin-polarised): from 22 s (72 atoms, 45 k-points) to 2.8 min (72 atoms, 54 k-points) on 16 vCPUs, summing to 25 min.", "UppASD, classical Heisenberg Monte Carlo temperature scan with the model's ground state and spin waves (4 spins and 20 couplings per cell, supercells of some thousands of spins): 19 s on 16 vCPUs (AMD EPYC).", "Together these used 6.7 vCPU-hours."]}}